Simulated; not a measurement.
{"formula": "Sr2Au2Al", "space_group": "Fdd2", "property": "optical response and colour of a metal", "method": {"name": "r²SCAN", "program": "dft", "known_error": "In our tests on 21 metals, its reflectance near 633 nm missed the measured one by 4 percentage points in the median, but by 19 to 28 in copper, TiN and AuAl₂, and in an earlier test by 38 in VN."}, "notes": ["The spectrum is that of independent particles, without local fields or spin–orbit coupling. The free electrons' damping isn't calculated, but taken as 0.1 eV. The transitions between bands are smeared by 0.1 eV, and their lifetimes, which would smooth peaks and dips, are left out.", "A reflectance is a flat surface's at normal incidence, and the colour is that of its mirror reflection in daylight. They and ε are means over polarisations. The film is free-standing and has that mean ε, and the sunlight is AM1.5G. The sphere is far smaller than the wavelength, and a value for a range is a mean over photon energy.", "r²SCAN puts the filled d bands of Au too high, so any transitions from them begin too low, in a true metal by some tenths of an eV.", "The lowest plasmon is taken as the first energy at which ε₁ rises through zero with an ε₂ under 2, or under 5 if that zero is sharp. The strongest peak of energy loss can lie far higher. Over 8 eV ε₁ often grazes zero, so the plasmon can be many eV wide, and another zero could have counted. Its energy hasn't been tested against measurement."], "values": {"unscreened_plasma_energy_of_free_electrons_eV": 3.33, "least_unscreened_plasma_energy_over_polarisations_eV": 2.19, "polarisation_of_plasmon_and_onset": "along b", "lowest_plasmon_eV": 8.6, "interband_onset_eV": null, "reflectance_percent": {"450 nm": 65, "550 nm": 65, "633 nm": 67, "650 nm": 67}, "permittivity_at_633_nm": {"ε1": -10, "ε2": 14}, "interband_ε2": {"0.5 eV": 69, "0.75 eV": 39, "1 eV": 37, "1.25 eV": 28, "1.5 eV": 21, "2 eV": 13, "3 eV": 4.0, "5 eV": 4.3}, "plasmonic_quality_−ε1/ε2_at_633_nm": 0.75, "colour_CIELAB": {"L*": 84, "a*": 1, "b*": 1, "C*": 1}, "sunlight_absorbed_by_an_opaque_piece_percent": 33, "daylight_through_a_10_nm_film_percent": 35, "width_of_hyperbolic_range_eV": 0.0, "absorption_of_a_small_sphere_in_water_um2_per_um3": {"400 to 700 nm": 30, "700 to 1350 nm": 5.0}, "mean_interband_ε2_from_800_to_2500_nm": 35}, "structure": {"cell": {"a": 11.148, "b": 15.75, "c": 6.097}, "sites": [["Sr", "16b", 0.0834, 0.2024, 0], ["Au", "16b", 0.0909, 0.1295, 0.4935], ["Al", "8a", 0, 0, 0.2793]], "relaxed_in": "r²SCAN", "starting_structure": "a calculated one, made by putting other elements into a structure from the Materials Project or the Crystallography Open Database and relaxing it with the learned potential PET-OMat"}, "ground_state": {"method": "r²SCAN", "program": "dft", "energy_above_hull_meV_per_atom": 37, "magnetic_order": "none"}, "notes_on_the_results": {"notes": ["The free electrons' plasma energy is 3.33 eV (3.1 along a, 4.4 along b and 2.2 along c). The plasmon is given for light polarised along b, where the crystal conducts best. That polarisation's ε₁ first rises through zero at 4.22 eV, but with an ε₂ of 2.1 that is too damped to count as a plasmon. With such a loss a zero counts only if its width is under a fifth of its energy, and this one's width is 1.07 eV. The lowest zero that is sharp, or has little loss, is the plasmon at 8.60 eV.", "Up to 8 eV, the mean ε₂ of the transitions between bands has a local peak of 5.3 at 5.5 eV. For light polarised along b, the ε₂ of the transitions between bands is already over 1 at 0.3 eV, the lowest energy that is looked at, so no onset is given. A clear window, in which it stays under 1 just above the plasmon, is looked for only where the plasmon lies under 5 eV.", "At 633 nm, by axis, ε is −10 + 14i along a, −14 + 10i along b and −6.6 + 16i along c. Depending on the polarisation, it reflects 66% along a, 74% along b and 60% along c, a contrast of 14 points.", "Between 0.5 and 5 eV, a small sphere of it in water absorbs with its most prominent peak at 3.32 eV, where its cross-section for each volume is 116 μm² per μm³ and ε is −3.0 + 2.3i for the polarisation that absorbs most. The sphere's plasmon needs ε₁ near −3.5 and a small ε₂.", "From 5.05 eV to 5.82 eV, ε₁ is negative for one polarisation and positive for another, and that is the widest of several such stretches. But to count as hyperbolic it has to be larger in size than ε₂ in both, and no such range is 0.05 eV wide. Within that stretch it comes nearest at 5.55 eV, where ε is −0.86 + 4.6i along a, 0.79 + 4.3i along b and 0.81 + 6.9i along c."]}, "run_times": {"this_property": ["r²SCAN single point with independent-particle optics (10 atoms, 240 k-points, 120-point k-mesh for the optics, 156 bands, k·p interpolation between the k-points): 2.8 min on 4 vCPUs (AMD EPYC)."]}}